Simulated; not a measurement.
{"formula": "Ag2GaBS4", "space_group": "I-4", "property": "quasiparticle band gap", "method": {"name": "G₀W₀ from r²SCAN with the DFT code's correction for the incomplete basis, without phonons or spin–orbit coupling, but for the values that name the coupling", "program": "The DFT code, with the basis correction from", "known_error": "In our tests on 29 compounds of Ag, G₀W₀ from r²SCAN with the basis correction and the self-energy's diagonal alone missed 16 measured band gaps by 0.2 eV on average (by 7% in the median) and by 0.4 at worst, and was too wide in 4 and too narrow in 12. It lay from 0.27 eV below to 0.70 eV above the 13 measured optical gaps, which excitons can lower, and differed from them by 9% in the median. Spin–orbit coupling was included in those tests."}, "notes": ["For the gap with spin–orbit coupling, each band edge is moved as the coupling moves it in r²SCAN.", "Excitons absorb light below this gap: by some tens of meV in a covalent semiconductor, by up to several tenths of an eV in an oxide, and by 1 to 4 eV where molecular ions or separate groups, such as NO₂⁻ or VO₄³⁻, hold them.", "Coordinates of k are in the reciprocal axes of the conventional cell."], "structure": {"cell": {"a": 5.611, "c": 9.543}, "sites": [["Ag", "2a", 0, 0, 0], ["Ag", "2c", 0, 0.5, 0.25], ["Ga", "2b", 0, 0, 0.5], ["B", "2d", 0, 0.5, 0.75], ["S", "8g", 0.1853, 0.2802, 0.637]], "relaxed_in": "r²SCAN", "starting_structure": "a calculated one from the Alexandria database"}, "values": {"band_gap_eV": 3.07, "gap_type": "indirect", "valence_top_at": "near k = (0.57, 0.02, 0.02)", "conduction_bottom_at": "Γ", "least_direct_gap_eV": 3.19, "least_direct_gap_at": "Γ", "numerical_error_eV": 0.25, "quasiparticle_weight_at_valence_top": 0.77, "quasiparticle_weight_at_conduction_bottom": 0.8, "gap_between_the_same_states_in_r²SCAN_eV": 2.11, "gap_between_the_same_states_with_bare_exchange_eV": 9.5, "band_gap_with_spin_orbit_eV": 3.05, "least_direct_gap_with_spin_orbit_eV": 3.18}, "ground_state": {"method": "r²SCAN", "program": "dft", "energy_above_hull_meV_per_atom": 20, "band_gap_eV": 2.11, "magnetic_order": "none"}, "notes_on_the_results": {"notes": ["On 32 k-points, with the screening and the empty bands cut off at 100 eV, G₀W₀'s gap is an unconverged 2.74 eV between the final edge states. Extrapolating the mesh, from 16 and 32 points, changes that by +0.03 eV. The DFT code's own correction for the incomplete basis, taken from two further runs on that finer mesh, one without it and one with it and with the program's own choice of bands and screening cutoff, changes it by +0.30 eV. An edge lies between the mesh's points, where the correction is interpolated. The numerical error is about ±0.25 eV, mostly from the basis. The basis's share of that error isn't measured for this crystal, but is taken as 40% of the correction, and at least 0.25 eV.", "The compact d levels of Ag converge very slowly with the basis in GW, so where they form a band edge, the gap rests on the DFT code's correction for that basis, and may be off by a few tenths of an eV.", "Spin–orbit coupling changes r²SCAN's gap by under 0.02 eV.", "As is usual, this G₀W₀ takes only the self-energy's diagonal, and linearises the quasiparticle equation. The weights Z are from the runs without the basis correction.", "The DFT code gives the quasiparticle levels and their correction for the basis, and our own scripts extrapolate them in k-points and interpolate them onto a denser mesh of k-points."]}, "run_times": {"this_property": ["G₀W₀@r²SCAN quasiparticle energies with their ground state, 2 runs (8 atoms, 380 bands, 100 eV screening cutoff): 16 s (16 k-points) and 32 s (32 k-points) on 4 vCPUs (Intel Xeon).", "r²SCAN single point with band energies, 2 runs (8 atoms, 4×4×4 k-mesh): 6 s (bands at 2 k-points) and 7 s (bands at 4 k-points) on 4 vCPUs (Intel Xeon).", "G₀W₀@r²SCAN quasiparticle energies without the basis correction, with their ground state (8 atoms, 32 k-points, 380 bands, 100 eV screening cutoff): 48 s on 4 vCPUs (Intel Xeon).", "G₀W₀@r²SCAN quasiparticle energies with the basis correction, with their ground state (8 atoms, 32 k-points, 247 bands, 101 eV screening cutoff): 40 s on 4 vCPUs (Intel Xeon).", "r²SCAN+SOC single point with band energies (8 atoms, 4×4×4 k-mesh, with a search for the band edges over many further k-points): 6 s on 16 vCPUs (AMD EPYC).", "Together these used 12 vCPU-minutes."]}}